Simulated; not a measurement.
{"formula": "Cr3Pt", "space_group": "Pm-3n", "property": "phonon spectrum", "method": {"name": "harmonic phonons by finite displacements in r²SCAN", "program": "The DFT code for the forces and phonopy 4.13 for the interpolation, with our own scripts for the force constants and sums", "known_error": "In our tests on crystals that r²SCAN makes magnetic metals, the highest optical frequency at Γ, without any longitudinal shift, was typically 4% from the measured one and at worst 19% (12 crystals), but it gave a stable ferromagnet (hcp Co) a large imaginary mode in two programs."}, "notes": ["The force constants are from frozen waves at 4 distinct wavevectors, on a superlattice that is at least 9 Å across.", "Its magnetic state has less symmetry than its space group, as has any distortion that comes with it, which can split modes, and where it makes two kinds of one named point, the softer is listed.", "The electrons are smeared by 0.15 eV, which weakens any anomaly that comes from the Fermi surface.", "On a superlattice under 10 Å across the displacements may be off by 5% or more, since it has few of the long waves on which they rest.", "The sums over the modes are given whether or not the crystal survives to each temperature, and leave out anharmonicity, thermal expansion, the electrons' part and the spins' part.", "The k-points can move a metal's low modes far: in our tests a denser mesh raised one by half in one metal, and made a large imaginary one real in another.", "An instability that the Fermi surface causes between the calculated wavevectors could be missed, as could a weak one to a uniform strain.", "The Debye temperature is that of a Debye spectrum with the same mean frequency, and can lie far from the usual one, which rests on the sound waves.", "The dispersion's lines are in the reciprocal axes of the conventional cell, and run from Γ up to the wave that doubles the primitive cell. A point with * is interpolated, which is least sure for the lowest branches, and can make a real mode imaginary. On a superlattice under 10 Å across, a low mode with * can be off by half or more, as one was in our test of HfVGe. The moments make some equivalent directions unlike. Each line is only one of those, and its indices don't say which.", "The values leave out spin–orbit coupling.", "The remaining notes are on the crystal's structure and ground state.", "r²SCAN puts the magnetic metals Cr, Fe and Co too low in energy beside many of their compounds, so one that has been made can seem unstable, most of all where that element is among its competing phases.", "r²SCAN can give a metal moments that are too large, or that the real one lacks, and can choose the wrong order.", "r²SCAN's large moments on Cr made several metals' volumes over 5% too large in our tests."], "caution": "The crystal's structure or ground state is in some doubt; see the notes after the results.", "structure": {"cell": {"a": 4.815}, "sites": [["Cr", "6c", 0.25, 0, 0.5], ["Pt", "2a", 0, 0, 0]], "relaxed_in": "r²SCAN", "starting_structure": "a measured one from the Crystallography Open Database"}, "values": {"has_imaginary_modes": false, "highest_frequency_cm-1": 280, "optical_frequencies_at_gamma_cm-1": [96, 96, 109, 144, 168, 168, 186, 186, 196, 200, 214, 214, 234, 234, 237, 240, 240, 254, 255, 280, 280], "frequencies_at_zone_boundary_cm-1": {"X": [77, 77, 85, 85, 113, 113, 160, 160, 180, 180, 203, 203, 206, 206, 213, 213, 227, 227, 231, 231, 252, 252, 273, 273], "M": [85, 92, 100, 102, 112, 126, 167, 178, 185, 190, 191, 193, 200, 215, 216, 226, 229, 237, 240, 241, 242, 243, 249, 274], "R": [103, 103, 103, 103, 107, 107, 192, 192, 192, 192, 206, 206, 206, 206, 209, 209, 237, 237, 245, 245, 245, 245, 257, 257]}, "dispersion_cm-1": {"(ζ, 0, 0)": {"ζ = 0": [0, 0, 0, 96, 96, 109, 144, 168, 168, 186, 186, 196, 200, 214, 214, 234, 234, 237, 240, 240, 254, 255, 280, 280], "ζ = 1/8*": [24, 25, 43, 96, 98, 109, 147, 167, 172, 185, 185, 195, 199, 212, 214, 228, 232, 237, 241, 242, 254, 255, 278, 279], "ζ = 1/4*": [46, 48, 80, 94, 100, 110, 152, 166, 180, 182, 189, 195, 199, 209, 212, 220, 230, 233, 239, 245, 252, 256, 274, 277], "ζ = 3/8*": [64, 68, 87, 95, 105, 113, 156, 163, 180, 181, 198, 200, 204, 207, 211, 214, 224, 230, 235, 243, 248, 255, 272, 275], "ζ = 1/2": [77, 77, 85, 85, 113, 113, 160, 160, 180, 180, 203, 203, 206, 206, 213, 213, 227, 227, 231, 231, 252, 252, 273, 273]}, "(ζ, ζ, 0)": {"ζ = 0": [0, 0, 0, 96, 96, 109, 144, 168, 168, 186, 186, 196, 200, 214, 214, 234, 234, 237, 240, 240, 254, 255, 280, 280], "ζ = 1/8*": [32, 37, 57, 98, 98, 110, 149, 170, 173, 183, 184, 194, 198, 212, 214, 230, 233, 236, 240, 240, 255, 257, 277, 278], "ζ = 1/4*": [60, 68, 98, 100, 101, 114, 159, 177, 178, 182, 191, 191, 195, 208, 211, 221, 232, 233, 237, 243, 254, 256, 270, 275], "ζ = 3/8*": [79, 87, 100, 101, 112, 122, 165, 178, 186, 188, 191, 195, 195, 209, 209, 222, 231, 232, 236, 244, 248, 250, 259, 274], "ζ = 1/2": [85, 92, 100, 102, 112, 126, 167, 178, 185, 190, 191, 193, 200, 215, 216, 226, 229, 237, 240, 241, 242, 243, 249, 274]}, "(ζ, ζ, ζ)": {"ζ = 0": [0, 0, 0, 96, 96, 109, 144, 168, 168, 186, 186, 196, 200, 214, 214, 234, 234, 237, 240, 240, 254, 255, 280, 280], "ζ = 1/8*": [44, 45, 67, 96, 101, 110, 152, 173, 174, 182, 184, 194, 197, 211, 213, 226, 232, 237, 239, 242, 255, 256, 276, 277], "ζ = 1/4*": [79, 80, 99, 106, 107, 111, 173, 178, 180, 185, 188, 190, 194, 209, 211, 217, 225, 235, 238, 245, 254, 255, 269, 270], "ζ = 3/8*": [98, 99, 102, 105, 109, 110, 182, 186, 187, 187, 201, 202, 207, 208, 213, 213, 226, 231, 231, 249, 250, 253, 260, 262], "ζ = 1/2": [103, 103, 103, 103, 107, 107, 192, 192, 192, 192, 206, 206, 206, 206, 209, 209, 237, 237, 245, 245, 245, 245, 257, 257]}}, "density_of_states": {"bin_width_cm-1": 20, "percent_of_modes": [0, 0, 1, 3, 10, 10, 1, 1, 7, 18, 15, 13, 14, 7]}, "mean_frequency_cm-1": 187, "mean_frequency_by_element_cm-1": {"Cr": 211, "Pt": 115}, "debye_temperature_of_the_mean_frequency_K": 359, "widest_gap_cm-1": 18, "branch_groups": [{"branches": 6, "range_cm-1": [0, 126], "kinetic_energy_percent": {"Pt": 84, "Cr": 16}}, {"branches": 18, "range_cm-1": [144, 280], "kinetic_energy_percent": {"Cr": 95}}], "zero_point_energy_meV_per_atom": 34.8, "vibrational_free_energy_meV_per_atom": {"50 K": 34, "100 K": 32, "200 K": 16, "298 K": -10, "600 K": -133, "1000 K": -356}, "vibrational_entropy_J_per_K_mol_atoms": {"50 K": 2.1, "100 K": 8.6, "200 K": 21.2, "298 K": 30.1, "600 K": 46.9, "1000 K": 59.5}, "isochoric_heat_capacity_J_per_K_mol_atoms": {"50 K": 5.1, "100 K": 14.2, "200 K": 21.3, "298 K": 23.2, "600 K": 24.5, "1000 K": 24.8}, "isochoric_specific_heat_at_298_K_J_per_g_K": 0.264, "mean_on_site_force_constant_N_per_m": {"Cr": 142, "Pt": 175}, "rms_displacement_along_one_axis_at_298_K_Å": {"Cr": 0.067, "Pt": 0.064}, "rms_displacement_along_one_axis_at_0_K_Å": {"Cr": 0.041, "Pt": 0.029}}, "ground_state": {"method": "r²SCAN", "program": "dft", "energy_above_hull_meV_per_atom": 93, "magnetic_order": "antiferromagnetic"}, "notes_on_the_results": {"notes": ["The zone's boundary is listed only where a wave doubles the cell. The softest mode there has 73% of its kinetic energy on Pt and 27% on Cr, and moves the atoms mostly across the wavevector. Pt moves furthest.", "The forces are those of its calculated antiferromagnetic order at 0 K.", "The remaining notes are on the crystal's structure and ground state.", "Its volume ends 7% larger than in the measured structure from which it began, which is beyond the usual error.", "In its magnetic order, a distortion strains the crystal by up to 0.5% and shifts atoms by up to 0.02 Å, which is averaged out in the structure that is given."]}, "run_times": {"this_property": ["r²SCAN single point, 23 runs (spin-polarised): from 18 s (8 atoms, 864 k-points) to 2.9 min (16 atoms, 432 k-points) on 16 vCPUs, summing to 40 min.", "phonopy, phonon spectrum and thermal properties from given force constants (8 atoms): 2 s on 4 vCPUs (AMD EPYC).", "phonopy, phonon density of states from given force constants (8 atoms): 1 s on 4 vCPUs (AMD EPYC).", "phonopy, phonon dispersion from given force constants (8 atoms): 2 s on 4 vCPUs (AMD EPYC).", "Together these used 11 vCPU-hours."]}}